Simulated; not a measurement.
{"subject": "Diffusion of one Mn adatom at a close-packed step of Mo(110)", "series": ["Adatoms at a close-packed step of Mo(110), in which the adatom changes", "Mn adatoms at a close-packed step of metals' bcc (110) faces, in which the substrate's metal changes"], "substrate": "The cell has Mo₈₀ and one adatom, in 10.89 × 11.76 Å at 90°, and is 24.7 Å high. It was cut from the bcc crystal (a = 3.143 Å in r²SCAN+rVV10), with close-packed rows along x, and its lowest 40 atoms are held. The slab is the vicinal (5 4 1) face, whose straight steps have no kinks and lie only four or five rows apart. The clean slab was relaxed in each semilocal method, also from one random shake, which found nothing lower by over 0.02 eV. No other reconstruction was tried, whatever the real face does.", "method": {"r²SCAN+rVV10": "Plane-wave PAW in the DFT code, with a cutoff of 510 eV (the middle of a smooth one), 3 × 3 k-points centred on Γ, Gaussian smearing of 0.15 eV extrapolated to zero, and a dipole correction. Spin is collinear, with a free moment. Each site and saddle is converged to 0.03 eV/Å on DFT's own forces, and each saddle's DFT curvature along its path is negative or nearly zero, unless a doubt says otherwise. Forces had an SCF tolerance of 1e-6 eV an atom, which is looser than the default. Each energy had the default, and the program's search for lower electronic states. In a magnetic slab that search keeps the order of the slab's moments.", "PBEsol": "Converged in the same way at its own lattice constant (-0.4%), with a cutoff of 420 eV. r²SCAN+rVV10's points didn't give its barriers, so it had a search of its own, from those paths.", "RPBE": "Converged in the same way at its own lattice constant (+1.0%), with a cutoff of 420 eV. r²SCAN+rVV10's points didn't give its barriers, so it had a search of its own, from those paths.", "search": "The learned potential PET-OMat-S v1.0.0, corrected to this case's 172 r²SCAN+rVV10 points, proposed the structures. From 25 unlike places it found 8 sites and traced 14 paths between sites, and 5 exchanges with one surface atom, of which DFT followed the lowest if it came within about 0.6 eV of the hops. Every energy here is DFT's, but which sites a saddle joins, and the stability of each point in other directions, rest on that corrected potential.", "left_out": "The energies have no zero-point or thermal part, and no spin–orbit coupling. The cell is neutral, and the surface has no defects but those named."}, "known_errors": ["Against 5 measured barriers along steps, r²SCAN+rVV10's median error is 35% (0.27 eV), and against 10 measured Ehrlich–Schwoebel barriers it is 0.15 eV (120% of their mean size), with 0.68 eV the worst. PBEsol's are 39% and 136%, and RPBE's 30% and 98%. Always guessing the median measured value would err by 18% and 0.05 eV (44%), so both miss our marks. It was noticed afterwards that one measured descent probably counts from a trap at the step's brink. Counted so, r²SCAN+rVV10's median error falls to 0.10 eV (85%), which still misses. Real steps have kinks, at which descent can be easier. On flat faces, mostly of metals, r²SCAN+rVV10's barriers have a median error of 26% against 87 measurements, which misses our mark of 20%.", "Against 26 measured adsorption energies of metal atoms, nearly all on metals, r²SCAN+rVV10's median error is 26% (0.53 eV; always guessing the measured median gives 15%), and it binds too strongly in 21. That misses our mark of 10%.", "A harder search from other starts, begun on another potential, was made for 7 random cases of this sort (1 slower one had not ended, and may do worse). It changed none of 27 barriers by over 0.03 eV, and 1 more had a value in only one of the searches. Rearranged structures are only met by chance, and it met one over 0.1 eV below the usual search's lowest in none of those cases.", "In 4 random cases at steps, one more layer with a finer k-mesh and more vacuum changed barriers by a mean of 0.02 eV (4% of their mean size) and at most 0.05 eV, and adsorption energies by a mean of 0.01 eV (1% or less of their mean size) and at most 0.01 eV. It changed one case's Ehrlich–Schwoebel barriers by more, from +0.09 to -0.06 eV by a hop, and from -0.07 to -0.16 by exchange. Wider terraces weren't tried. "], "meanings": "An adsorption energy is from the clean slab and the free atom, and is negative where the atom binds. The terrace's hop runs along the step, between the first and second rows behind the edge's own. A barrier for descending counts from the lowest site at the brink, or from the terrace's if the brink has none. An Ehrlich–Schwoebel barrier is the descent's saddle less that of the terrace's hop. In an exchange the adatom takes the place of an atom of the edge, and pushes it out to the step's foot. Exchange on the terrace and along the foot isn't covered, though on some (100) faces it is the terrace's easier move.", "doubts": ["Some of these results are doubtful; see the notes after them."], "energies_eV": {"barrier for hopping on the terrace": {"r²SCAN+rVV10": 0.277, "PBEsol": 0.31, "RPBE": 0.256}, "barrier for hopping along the step's foot": {"r²SCAN+rVV10": 0.376, "PBEsol": 0.427, "RPBE": 0.365}, "barrier for descending by a hop": {"r²SCAN+rVV10": 0.778, "PBEsol": 0.856, "RPBE": 0.695}, "Ehrlich–Schwoebel barrier, by a hop": {"r²SCAN+rVV10": 0.712, "PBEsol": 0.767, "RPBE": 0.633}, "barrier for descending by exchange": {"r²SCAN+rVV10": 1.194, "PBEsol": 0.789, "RPBE": 0.995}, "Ehrlich–Schwoebel barrier, by exchange": {"r²SCAN+rVV10": 1.128, "PBEsol": 0.7, "RPBE": 0.933}, "energy at the step's foot, from the terrace": {"r²SCAN+rVV10": -0.666, "PBEsol": -0.707, "RPBE": -0.57}, "adsorption energy at the step's foot": {"r²SCAN+rVV10": -3.914, "PBEsol": -4.35, "RPBE": -3.36}}, "agreement_between_methods": ["The barrier for hopping along the step's foot spans 0.062 eV among these 3 methods, or 16% of their mean size.", "The adsorption energy at the step's foot spans 0.990 eV among these 3 methods, or 26% of their mean size.", "Of descent by a hop and descent by exchange, descent by a hop is lower in r²SCAN+rVV10 and RPBE, while descent by exchange is lower in PBEsol.", "They agree on the sign of each energy that more than one of them gives."], "rates_per_second": {"about": "At 25, 100, 250 and 400 °C, for crossing one copy of that saddle from the site that its barrier counts from, by transition-state theory with no tunnelling or recrossing. Every method takes r²SCAN+rVV10's prefactors, which treat the adatom alone, on a held slab, as a quantum harmonic oscillator. The prefactors haven't been checked against measurements, and an error of 0.1 eV in a barrier changes a rate 49-fold at 25 °C and 5.6-fold at 400 °C.", "hopping on the terrace": {"prefactor": "2.2e12, 2.2e12, 2.2e12, 2.2e12 (from vibrations of 2.0, 2.9 and 5.4 THz at the site, and 2.7 and 5.3 THz across the saddle)", "r²SCAN+rVV10": "4.6e7, 4.0e8, 4.7e9, 1.9e10", "PBEsol": "1.3e7, 1.4e8, 2.3e9, 1.1e10", "RPBE": "1.0e8, 7.7e8, 7.5e9, 2.7e10", "fastest_over_slowest": "8.2, 5.4, 3.3, 2.5"}, "hopping along the step's foot": {"prefactor": "3.0e12, 3.0e12, 3.0e12, 3.0e12 (from vibrations of 2.7, 3.9 and 4.9 THz at the site, and 3.5 and 4.8 THz across the saddle)", "r²SCAN+rVV10": "1.3e6, 2.5e7, 7.2e8, 4.6e9", "PBEsol": "1.8e5, 5.2e6, 2.3e8, 1.9e9", "RPBE": "2.1e6, 3.6e7, 9.2e8, 5.6e9", "fastest_over_slowest": "11, 6.9, 4, 2.9"}, "descending by a hop": {"prefactor": "2.6e12, 2.6e12, 2.5e12, 2.5e12 (from vibrations of 1.9, 2.8 and 5.1 THz at the site, and 2.4 and 4.6 THz across the saddle)", "r²SCAN+rVV10": "1.8e-1, 7.9e1, 8.2e4, 3.8e6", "PBEsol": "8.7e-3, 7.0e0, 1.4e4, 9.9e5", "RPBE": "4.6e0, 1.0e3, 5.1e5, 1.6e7", "fastest_over_slowest": "5.3e2, 1.5e2, 36, 16"}, "descending by exchange": {"prefactor": "2.2e12, 2.2e12, 2.2e12, 2.2e12 (assumed to be that for hopping on the terrace, so these rates may be tenfold off or more)", "r²SCAN+rVV10": "1.5e-8, 1.7e-4, 6.9e0, 2.5e3", "PBEsol": "1.0e-1, 4.9e1, 5.5e4, 2.7e6", "RPBE": "3.4e-5, 8.1e-2, 5.7e2, 7.8e4", "fastest_over_slowest": "7.0e6, 3.0e5, 8.0e3, 1.1e3"}}, "sites_and_saddles_in_r²SCAN+rVV10": {"terrace site": {"nearest_neighbours_A": "1 Mo at 2.60, 1 Mo at 2.61, 1 Mo at 2.99, 1 Mo at 3.00", "distance_beyond_the_edge's_row_A": -3.77, "height_over_the_edge's_row_A": 2.15, "most_displaced_atom_of_the_slab": "Mo, by 0.06 Å", "adatom's_Bader_charge_e": 0.22, "adatom's_Hirshfeld_moment_muB": 4.39, "cell's_moment_muB": 2.78, "change_in_the_work_function_eV": -0.32, "atoms_around_the_adatom_A": "Mn 0.00 0.00 0.00; Mo 0.91 0.87 -2.27; Mo -0.91 -1.66 -1.79; Mo -1.82 0.86 -2.21; Mo 1.83 -1.62 -1.74; Mo -0.02 -0.83 -4.12"}, "saddle on the terrace": {"energy_over_the_terrace_site_eV": 0.277, "nearest_neighbours_A": "1 Mo at 2.57, 1 Mo at 2.58", "distance_beyond_the_edge's_row_A": -3.78, "height_over_the_edge's_row_A": 2.22, "most_displaced_atom_of_the_slab": "Mo, by 0.08 Å", "adatom's_Bader_charge_e": 0.26, "adatom's_Hirshfeld_moment_muB": 4.44, "cell's_moment_muB": 2.84, "change_in_the_work_function_eV": -0.37, "adatom's_rough_share_of_the_motion_along_the_path": 0.98, "atoms_around_the_adatom_A": "Mn 0.00 0.00 0.00; Mo -0.51 0.89 -2.36; Mo 0.45 -1.74 -1.86; Mo 2.21 0.81 -2.29; Mo -2.26 -1.62 -1.83; Mo 3.15 -1.66 -1.82; Mo -3.20 0.84 -2.29"}, "site at the brink": {"energy_over_the_terrace_site_eV": 0.211, "nearest_neighbours_A": "1 Mo at 2.60, 1 Mo at 2.65, 1 Mo at 2.95, 1 Mo at 3.06", "distance_beyond_the_edge's_row_A": -1.29, "height_over_the_edge's_row_A": 2.15, "most_displaced_atom_of_the_slab": "Mo, by 0.06 Å", "adatom's_Bader_charge_e": 0.21, "adatom's_Hirshfeld_moment_muB": 4.46, "cell's_moment_muB": 5.04, "change_in_the_work_function_eV": -0.28, "atoms_around_the_adatom_A": "Mn 0.00 0.00 0.00; Mo 0.96 0.82 -2.27; Mo -0.86 -1.69 -1.86; Mo -1.78 0.81 -2.22; Mo 1.82 -1.65 -1.81; Mo -0.02 -0.91 -4.10"}, "saddle of the descent by a hop": {"energy_over_the_terrace_site_eV": 0.989, "nearest_neighbours_A": "1 Mo at 2.64, 1 Mo at 2.67", "distance_beyond_the_edge's_row_A": 0.98, "height_over_the_edge's_row_A": 2.05, "most_displaced_atom_of_the_slab": "Mo, by 0.05 Å", "adatom's_Bader_charge_e": 0.21, "adatom's_Hirshfeld_moment_muB": 4.63, "cell's_moment_muB": 5.02, "change_in_the_work_function_eV": -0.37, "adatom's_rough_share_of_the_motion_along_the_path": 0.99, "atoms_around_the_adatom_A": "Mn 0.00 0.00 0.00; Mo -1.35 0.58 -2.19; Mo 1.43 0.56 -2.18; Mo 0.46 3.03 -2.60; Mo 0.46 -1.21 -3.90; Mo -2.25 3.05 -2.59"}, "saddle of the descent by exchange": {"energy_over_the_terrace_site_eV": 1.405, "nearest_neighbours_A": "1 Mo at 2.51, 1 Mo at 2.61, 1 Mo at 2.74, 1 Mo at 2.97", "distance_beyond_the_edge's_row_A": -0.78, "height_over_the_edge's_row_A": 1.52, "most_displaced_atom_of_the_slab": "Mo, by 1.12 Å, with its neighbours 1 Mo at 2.33, 1 Mn at 2.51, 1 Mo at 2.61 Å", "adatom's_Bader_charge_e": 0.16, "adatom's_Hirshfeld_moment_muB": 4.15, "cell's_moment_muB": 4.3, "change_in_the_work_function_eV": -0.15, "adatom's_rough_share_of_the_motion_along_the_path": 0.28, "atoms_around_the_adatom_A": "Mn 0.00 0.00 0.00; Mo -0.15 -2.17 -1.26; Mo -1.18 1.53 -1.76; Mo 1.58 1.44 -1.71; Mo 2.47 -1.00 -1.31; Mo -2.87 -1.04 -1.35; Mo 0.59 -0.33 -3.50; Mo -2.09 -0.30 -3.54"}, "site at the step's foot": {"energy_over_the_terrace_site_eV": -0.666, "nearest_neighbours_A": "1 Mo at 2.63, 1 Mo at 2.71, 1 Mo at 2.76, 1 Mo at 2.95, 1 Mo at 3.14", "distance_beyond_the_edge's_row_A": 2.61, "height_over_the_edge's_row_A": 0.07, "most_displaced_atom_of_the_slab": "Mo, by 0.06 Å", "adatom's_Bader_charge_e": 0.27, "adatom's_Hirshfeld_moment_muB": 4.33, "cell's_moment_muB": 4.98, "change_in_the_work_function_eV": -0.1, "atoms_around_the_adatom_A": "Mn 0.00 0.00 0.00; Mo 0.98 0.79 -2.31; Mo -0.86 -1.76 -1.88; Mo -0.86 2.57 -0.53; Mo -1.78 0.76 -2.23; Mo 1.87 -1.72 -1.86; Mo 1.84 2.50 -0.54"}, "saddle along the step's foot": {"energy_over_the_terrace_site_eV": -0.29, "nearest_neighbours_A": "1 Mo at 2.64, 1 Mo at 2.69, 1 Mo at 2.77", "distance_beyond_the_edge's_row_A": 2.7, "height_over_the_edge's_row_A": 0.17, "most_displaced_atom_of_the_slab": "Mo, by 0.08 Å", "adatom's_Bader_charge_e": 0.32, "adatom's_Hirshfeld_moment_muB": 4.45, "cell's_moment_muB": 5.2, "change_in_the_work_function_eV": -0.13, "adatom's_rough_share_of_the_motion_along_the_path": 0.98, "atoms_around_the_adatom_A": "Mn 0.00 0.00 0.00; Mo -0.43 0.86 -2.46; Mo 0.49 -1.71 -2.02; Mo 0.49 2.64 -0.66; Mo -2.20 -1.65 -1.97; Mo 2.29 0.83 -2.36; Mo -2.20 2.59 -0.66; Mo -3.14 0.83 -2.37; Mo 3.21 -1.66 -1.99; Mo 3.17 2.61 -0.66"}}, "clean_surface": {"work_function_eV": {"r²SCAN+rVV10": 4.47, "PBEsol": 4.47, "RPBE": 4.2}, "largest_Hirshfeld_moment_of_an_atom_muB": {"r²SCAN+rVV10": 0.27, "PBEsol": 0.0, "RPBE": 0.0}}, "free_atom": {"moment_muB": {"r²SCAN+rVV10": 5.0, "PBEsol": 5.0, "RPBE": 5.0}}, "notes_on_the_results": {"doubts": ["The search in r²SCAN+rVV10 and RPBE ended with a site or path that DFT hadn't converged and that might change a barrier.", "In RPBE the routes are those of an earlier round of the search. The last round's corrected potential lost one of them, or put its site or top at a point that DFT hadn't converged, within 0.1 eV.", "The separate search in PBEsol and RPBE gave a lower barrier for descending by exchange. Its saddle isn't quite r²SCAN+rVV10's, so the difference may be a missed path's, and not the functional's.", "The clean slab is magnetic in r²SCAN+rVV10 (up to 0.27 μB on an atom), but not in PBEsol and RPBE. That magnetism may be an error of the functional, which its values then carry."]}, "run_times": ["r²SCAN+rVV10 relaxation of a bulk metal in the DFT code (1 atoms): 9 s on 8 vCPUs (AMD EPYC).", "r²SCAN+rVV10 relaxation of a clean slab (80 atoms): 1,062 s on 16 vCPUs (AMD EPYC).", "search for sites and paths on the learned potential PET-OMat-S v1.0.0 (81 atoms): 298 s on 8 vCPUs (AMD EPYC).", "r²SCAN+rVV10 single points that steer the search in the DFT code, 15 runs (81 atoms): 638 to 3,195 s each on 16 vCPUs (AMD EPYC, AMD EPYC 9755, Intel Xeon, Intel Xeon 6975P-C).", "search for sites and paths on the learned potential PET-OMat-S v1.0.0, corrected to the DFT points so far, 29 runs (81 atoms): 216 to 1,471 s each on 8 vCPUs (AMD EPYC, Intel Xeon).", "r²SCAN+rVV10 points that settle a minimum, and its search for lower states, in the DFT code, 4 runs (81 atoms): 1,656 to 3,711 s each on 16 vCPUs (AMD EPYC 9755, Intel Xeon, Intel Xeon 6975P-C).", "r²SCAN+rVV10 points that settle a saddle, and its search for lower states, in the DFT code, 2 runs (81 atoms): 2,478 to 5,136 s each on 16 vCPUs (AMD EPYC, Intel Xeon).", "r²SCAN+rVV10 points that settle a saddle, and its search for lower states, in the DFT code, 10 runs (81 atoms): 1,249 to 7,641 s each on 32 vCPUs (AMD EPYC, AMD EPYC 9755, Intel Xeon, Intel Xeon 6975P-C).", "r²SCAN+rVV10 points that settle a minimum, and its search for lower states, in the DFT code, 5 runs (81 atoms): 1,484 to 2,487 s each on 32 vCPUs (AMD EPYC, Intel Xeon, Intel Xeon 6975P-C).", "convergence of a site or saddle in the DFT code, with no result as it ran out of memory, 11 runs: 1,115 to 7,466 s each on 16 vCPUs (AMD EPYC, AMD EPYC 9755, Intel Xeon, Intel Xeon 6975P-C).", "search for sites and paths on the learned potential PET-OMat-S v1.0.0, corrected to the DFT points so far, 6 runs (81 atoms): 246 to 734 s each on 16 vCPUs (AMD EPYC, Intel Xeon).", "r²SCAN+rVV10 single point of a clean slab, with the search for lower states, in the DFT code (80 atoms): 7,471 s on 16 vCPUs (Intel Xeon Platinum 8175M).", "r²SCAN+rVV10 states of a free atom in the DFT code (1 atoms): 39 s on 8 vCPUs (AMD EPYC).", "r²SCAN+rVV10 single points for the adatom's vibrations in the DFT code, 6 runs (81 atoms): 1,756 to 2,303 s each on 16 vCPUs (AMD EPYC 9755, Intel Xeon 6975P-C).", "PBEsol relaxation of a bulk metal in the DFT code (1 atoms): 7 s on 8 vCPUs (AMD EPYC).", "PBEsol relaxation of a clean slab, 2 runs (80 atoms): 63 to 334 s each on 16 vCPUs (AMD EPYC).", "PBEsol single point of a clean slab, with the search for lower states, in the DFT code (80 atoms): 290 s on 16 vCPUs (AMD EPYC).", "PBEsol states of a free atom in the DFT code (1 atoms): 10 s on 8 vCPUs (AMD EPYC).", "PBEsol points that settle a minimum, and its search for lower states, in the DFT code, 5 runs (81 atoms): 712 to 1,248 s each on 16 vCPUs (AMD EPYC 9755, Intel Xeon 6975P-C).", "PBEsol points that settle a saddle, and its search for lower states, in the DFT code, 17 runs (81 atoms): 826 to 6,091 s each on 16 vCPUs (AMD EPYC 9755, Intel Xeon 6975P-C, Intel Xeon Platinum 8488C).", "PBEsol single points that steer the search in the DFT code, 6 runs (81 atoms): 235 to 532 s each on 16 vCPUs (AMD EPYC 9755, Intel Xeon 6975P-C, Intel Xeon Platinum 8259CL, Intel Xeon Platinum 8488C).", "RPBE relaxation of a bulk metal in the DFT code (1 atoms): 7 s on 8 vCPUs (AMD EPYC).", "RPBE relaxation of a clean slab, 2 runs (80 atoms): 54 to 359 s each on 16 vCPUs (AMD EPYC).", "RPBE single point of a clean slab, with the search for lower states, in the DFT code (80 atoms): 329 s on 16 vCPUs (AMD EPYC).", "RPBE states of a free atom in the DFT code (1 atoms): 13 s on 8 vCPUs (AMD EPYC).", "RPBE points that settle a minimum, and its search for lower states, in the DFT code, 11 runs (81 atoms): 709 to 4,611 s each on 16 vCPUs (AMD EPYC 9755, Intel Xeon 6975P-C, Intel Xeon Platinum 8488C).", "RPBE points that settle a saddle, and its search for lower states, in the DFT code, 17 runs (81 atoms): 600 to 6,388 s each on 16 vCPUs (AMD EPYC 9755, Intel Xeon 6975P-C, Intel Xeon Platinum 8488C).", "RPBE single points that steer the search in the DFT code, 8 runs (81 atoms): 160 to 520 s each on 16 vCPUs (AMD EPYC 9755, Intel Xeon 6975P-C, Intel Xeon Platinum 8375C, Intel Xeon Platinum 8488C)."]}